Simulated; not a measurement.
{"formula": "Bi7O5F11", "space_group": "C2", "property": "Raman spectrum", "method": {"name": "harmonic modes at Γ, from force constants, Born charges and Raman tensors by perturbation theory in r²SCAN, with Placzek's formula for a powder's areas at 532 nm and 300 K, off resonance", "program": "The DFT code, with our own scripts for the modes, their symmetries and their areas", "known_error": "In our tests on 40 insulators, half of 110 measured Raman lines were met within 1.4%, and nine in ten within 7%; the line of largest area was the one that is measured strongest in 8 of 10 crystals (whose spectra we took from memory), and no efficiency was set against a measured one."}, "notes": ["Strongest means of largest area. Widths aren't calculated, and a narrow line may stand taller.", "Only a few kinds of bond are examined in naming a mode's motion, so it may also stretch others.", "The vibrations are calculated without spin–orbit coupling, which can shift them with such heavy atoms.", "Stability away from Γ wasn't calculated.", "The remaining notes are on the crystal's structure and ground state.", "With spin–orbit coupling a gap in r²SCAN is usually too narrow, so it needn't be nearer the real one than the gap without."], "structure": {"cell": {"a": 13.547, "b": 5.536, "c": 9.178, "beta": 95.73}, "sites": [["Bi", "2a", 0, 0, 0], ["Bi", "4c", 0.0693, 0.6078, 0.7119], ["Bi", "4c", 0.1251, 0.0232, 0.4206], ["Bi", "4c", 0.193, 0.5953, 0.1392], ["O", "2b", 0, 0.8096, 0.5], ["O", "4c", 0.0573, 0.8233, 0.2257], ["O", "4c", 0.107, 0.7295, 0.9499], ["F", "2b", 0, 0.3037, 0.5], ["F", "4c", 0.0578, 0.3321, 0.2169], ["F", "4c", 0.1418, 0.972, 0.6918], ["F", "4c", 0.179, 0.2434, 0.981], ["F", "4c", 0.1894, 0.6587, 0.4643], ["F", "4c", 0.2439, 0.9671, 0.2419]], "relaxed_in": "r²SCAN", "starting_structure": "a measured one from the Crystallography Open Database"}, "values": {"lines_allowed_by_symmetry": 66, "strongest_line_cm-1": 155, "strongest_line_percent_of_area": 16, "strongest_line_efficiency_1e-9_per_cm_per_sr": 120, "total_efficiency_1e-9_per_cm_per_sr": 800, "lines": [{"frequency_cm-1": 48, "symmetry": "B", "area_percent_of_strongest": null, "kinetic_energy_and_motion": "Bi 64%, F 34%"}, {"frequency_cm-1": 52, "symmetry": "A", "area_percent_of_strongest": 12, "kinetic_energy_and_motion": "Bi 92%"}, {"frequency_cm-1": 55, "symmetry": "B", "area_percent_of_strongest": 3, "kinetic_energy_and_motion": "Bi 92%"}, {"frequency_cm-1": 64, "symmetry": "A", "area_percent_of_strongest": 9, "kinetic_energy_and_motion": "Bi 87%"}, {"frequency_cm-1": 67, "symmetry": "B", "area_percent_of_strongest": 5, "kinetic_energy_and_motion": "Bi 66%, F 32%"}, {"frequency_cm-1": 71, "symmetry": "B", "area_percent_of_strongest": 14, "kinetic_energy_and_motion": "Bi 87%"}, {"frequency_cm-1": 75, "symmetry": "A", "area_percent_of_strongest": 6, "kinetic_energy_and_motion": "Bi 87%"}, {"frequency_cm-1": 83, "symmetry": "B", "area_percent_of_strongest": 5, "kinetic_energy_and_motion": "Bi 83%"}, {"frequency_cm-1": 85, "symmetry": "A", "area_percent_of_strongest": 3, "kinetic_energy_and_motion": "Bi 76%, F 19%"}, {"frequency_cm-1": 92, "symmetry": "B", "area_percent_of_strongest": 6, "kinetic_energy_and_motion": "Bi 88%"}, {"frequency_cm-1": 96, "symmetry": "A", "area_percent_of_strongest": 6, "kinetic_energy_and_motion": "Bi 83%, F 15%"}, {"frequency_cm-1": 97, "symmetry": "B", "area_percent_of_strongest": 5, "kinetic_energy_and_motion": "Bi 67%, F 29%"}, {"frequency_cm-1": 109, "symmetry": "A", "area_percent_of_strongest": 5, "kinetic_energy_and_motion": "Bi 51%, F 47%"}, {"frequency_cm-1": 115, "symmetry": "B", "area_percent_of_strongest": "<1", "kinetic_energy_and_motion": "Bi 53%, F 46%"}, {"frequency_cm-1": 121, "symmetry": "A", "area_percent_of_strongest": 2, "kinetic_energy_and_motion": "F 56%, Bi 43%"}, {"frequency_cm-1": 121, "symmetry": "B", "area_percent_of_strongest": 1, "kinetic_energy_and_motion": "F 59%, Bi 39%"}, {"frequency_cm-1": 124, "symmetry": "A", "area_percent_of_strongest": 3, "kinetic_energy_and_motion": "F 80%, Bi 16%"}, {"frequency_cm-1": 127, "symmetry": "B", "area_percent_of_strongest": 5, "kinetic_energy_and_motion": "F 75%, Bi 23%"}, {"frequency_cm-1": 131, "symmetry": "B", "area_percent_of_strongest": 9, "kinetic_energy_and_motion": "F 50%, Bi 41%"}, {"frequency_cm-1": 134, "symmetry": "A", "area_percent_of_strongest": 14, "kinetic_energy_and_motion": "Bi 68%, F 27%"}, {"frequency_cm-1": 143, "symmetry": "A", "area_percent_of_strongest": 34, "kinetic_energy_and_motion": "Bi 52%, F 47%"}, {"frequency_cm-1": 143, "symmetry": "B", "area_percent_of_strongest": 11, "kinetic_energy_and_motion": "F 66%, Bi 23%; stretches Bi–F"}, {"frequency_cm-1": 148, "symmetry": "A", "area_percent_of_strongest": 15, "kinetic_energy_and_motion": "Bi 54%, F 43%"}, {"frequency_cm-1": 150, "symmetry": "B", "area_percent_of_strongest": 4, "kinetic_energy_and_motion": "F 72%, Bi 17%"}, {"frequency_cm-1": 153, "symmetry": "A", "area_percent_of_strongest": 13, "kinetic_energy_and_motion": "F 82%; stretches Bi–F"}, {"frequency_cm-1": 155, "symmetry": "A", "area_percent_of_strongest": 100, "kinetic_energy_and_motion": "Bi 49%, F 45%"}, {"frequency_cm-1": 161, "symmetry": "B", "area_percent_of_strongest": 9, "kinetic_energy_and_motion": "F 54%, Bi 24%, O 22%; stretches Bi–F"}, {"frequency_cm-1": 168, "symmetry": "B", "area_percent_of_strongest": 12, "kinetic_energy_and_motion": "F 71%, Bi 25%"}, {"frequency_cm-1": 170, "symmetry": "B", "area_percent_of_strongest": 10, "kinetic_energy_and_motion": "Bi 59%, F 38%"}, {"frequency_cm-1": 171, "symmetry": "A", "area_percent_of_strongest": 24, "kinetic_energy_and_motion": "F 51%, Bi 42%"}, {"frequency_cm-1": 184, "symmetry": "B", "area_percent_of_strongest": 8, "kinetic_energy_and_motion": "F 82%, Bi 15%"}, {"frequency_cm-1": 185, "symmetry": "A", "area_percent_of_strongest": 19, "kinetic_energy_and_motion": "F 88%"}, {"frequency_cm-1": 189, "symmetry": "B", "area_percent_of_strongest": 9, "kinetic_energy_and_motion": "F 77%"}, {"frequency_cm-1": 190, "symmetry": "A", "area_percent_of_strongest": 49, "kinetic_energy_and_motion": "F 69%, Bi 28%"}, {"frequency_cm-1": 194, "symmetry": "B", "area_percent_of_strongest": 2, "kinetic_energy_and_motion": "F 71%, O 17%"}, {"frequency_cm-1": 199, "symmetry": "A", "area_percent_of_strongest": 6, "kinetic_energy_and_motion": "F 81%, Bi 16%; stretches Bi–F"}, {"frequency_cm-1": 209, "symmetry": "A", "area_percent_of_strongest": 6, "kinetic_energy_and_motion": "F 75%; stretches Bi–F"}, {"frequency_cm-1": 213, "symmetry": "A", "area_percent_of_strongest": 6, "kinetic_energy_and_motion": "F 84%; stretches Bi–F"}, {"frequency_cm-1": 214, "symmetry": "B", "area_percent_of_strongest": 3, "kinetic_energy_and_motion": "F 90%; stretches Bi–F"}, {"frequency_cm-1": 219, "symmetry": "B", "area_percent_of_strongest": 11, "kinetic_energy_and_motion": "F 91%; stretches Bi–F"}, {"frequency_cm-1": 228, "symmetry": "A", "area_percent_of_strongest": 9, "kinetic_energy_and_motion": "F 82%; stretches Bi–F"}, {"frequency_cm-1": 230, "symmetry": "B", "area_percent_of_strongest": 2, "kinetic_energy_and_motion": "F 91%; stretches Bi–F"}, {"frequency_cm-1": 243, "symmetry": "A", "area_percent_of_strongest": 14, "kinetic_energy_and_motion": "F 82%; stretches Bi–F"}, {"frequency_cm-1": 246, "symmetry": "B", "area_percent_of_strongest": 4, "kinetic_energy_and_motion": "F 63%, O 32%; stretches Bi–F"}, {"frequency_cm-1": 268, "symmetry": "A", "area_percent_of_strongest": 8, "kinetic_energy_and_motion": "F 84%; stretches Bi–F"}, {"frequency_cm-1": 268, "symmetry": "B", "area_percent_of_strongest": 3, "kinetic_energy_and_motion": "F 66%, O 29%; stretches Bi–F"}, {"frequency_cm-1": 282, "symmetry": "A", "area_percent_of_strongest": 12, "kinetic_energy_and_motion": "F 90%; stretches Bi–F"}, {"frequency_cm-1": 290, "symmetry": "B", "area_percent_of_strongest": 5, "kinetic_energy_and_motion": "F 86%; stretches Bi–F"}, {"frequency_cm-1": 300, "symmetry": "A", "area_percent_of_strongest": 6, "kinetic_energy_and_motion": "F 55%, O 43%; stretches Bi–F"}, {"frequency_cm-1": 309, "symmetry": "B", "area_percent_of_strongest": 5, "kinetic_energy_and_motion": "F 84%; stretches Bi–F"}, {"frequency_cm-1": 319, "symmetry": "A", "area_percent_of_strongest": 5, "kinetic_energy_and_motion": "F 93%; stretches Bi–F"}, {"frequency_cm-1": 333, "symmetry": "A", "area_percent_of_strongest": 49, "kinetic_energy_and_motion": "F 91%; stretches Bi–F"}, {"frequency_cm-1": 337, "symmetry": "B", "area_percent_of_strongest": 4, "kinetic_energy_and_motion": "O 62%, F 36%; stretches Bi–O"}, {"frequency_cm-1": 339, "symmetry": "B", "area_percent_of_strongest": 2, "kinetic_energy_and_motion": "F 77%, O 21%; stretches Bi–F"}, {"frequency_cm-1": 366, "symmetry": "A", "area_percent_of_strongest": 5, "kinetic_energy_and_motion": "O 72%, F 27%; stretches Bi–O"}, {"frequency_cm-1": 385, "symmetry": "B", "area_percent_of_strongest": 1, "kinetic_energy_and_motion": "O 50%, F 48%; stretches Bi–F and Bi–O"}, {"frequency_cm-1": 415, "symmetry": "A", "area_percent_of_strongest": 4, "kinetic_energy_and_motion": "O 89%; stretches Bi–O"}, {"frequency_cm-1": 449, "symmetry": "A", "area_percent_of_strongest": 25, "kinetic_energy_and_motion": "O 89%; stretches Bi–O"}, {"frequency_cm-1": 449, "symmetry": "B", "area_percent_of_strongest": 9, "kinetic_energy_and_motion": "O 90%; stretches Bi–O"}, {"frequency_cm-1": 474, "symmetry": "B", "area_percent_of_strongest": "<1", "kinetic_energy_and_motion": "O 94%; stretches Bi–O"}, {"frequency_cm-1": 502, "symmetry": "A", "area_percent_of_strongest": "<1", "kinetic_energy_and_motion": "O 84%; stretches Bi–O"}, {"frequency_cm-1": 517, "symmetry": "B", "area_percent_of_strongest": "<1", "kinetic_energy_and_motion": "O 79%, F 19%; stretches Bi–O"}, {"frequency_cm-1": 531, "symmetry": "B", "area_percent_of_strongest": "<1", "kinetic_energy_and_motion": "O 86%; stretches Bi–O"}, {"frequency_cm-1": 544, "symmetry": "A", "area_percent_of_strongest": 3, "kinetic_energy_and_motion": "O 92%; stretches Bi–O"}, {"frequency_cm-1": 592, "symmetry": "A", "area_percent_of_strongest": 2, "kinetic_energy_and_motion": "O 94%; stretches Bi–O"}, {"frequency_cm-1": 595, "symmetry": "B", "area_percent_of_strongest": "<1", "kinetic_energy_and_motion": "O 93%; stretches Bi–O"}], "optical_modes_by_where_symmetry_allows_them": {"Raman and infrared": "32A + 34B"}, "mean_electronic_permittivity": 3.95}, "ground_state": {"method": "r²SCAN", "program": "dft", "energy_above_hull_meV_per_atom": 0, "magnetic_order": "none"}, "notes_on_the_results": {"notes": ["Its lines under 50 cm⁻¹ aren't counted among the strongest, in the shares or in the efficiencies. They lie close to the laser's own line, and their areas go nearly as the inverse square of an unsure frequency. As calculated, and in percent of the strongest line above 50 cm⁻¹, the area is 4 at 48 cm⁻¹.", "In the vibration at 155 cm⁻¹, with the largest move of an atom taken as 0.1 Å, the first-order changes of length include −0.03 to +0.04 Å for Bi–O (2.13 to 2.43 Å long, and changing most at 2.43) and −0.05 to +0.07 Å for Bi–F (2.22 to 2.64 Å long, and changing most at 2.64).", "For the three strongest lines above 50 cm⁻¹, the sites with at least 15% of the kinetic energy are: Bi3 (21%) and F5 (17%) in the A line at 155 cm⁻¹; F5 (62%) and F3 (24%) in the A line at 333 cm⁻¹; F5 (37%) and F3 (16%) in the A line at 190 cm⁻¹. An element's sites are numbered in the structure's order.", "Polar modes are given at their transverse frequencies, with only the Raman area that is scattered within about 15 cm⁻¹ of those. Their longitudinal and oblique waves scatter at other frequencies, up to 617 cm⁻¹, and are left out of the lines, the total and the shares.", "The remaining notes are on the crystal's structure and ground state.", "Without spin–orbit coupling, a wide gap in r²SCAN of an oxide of Bi is typically within about 10% of the measured edge of absorption."]}, "run_times": {"this_property": ["r²SCAN DFPT Γ-point phonons, permittivity and Born charges with their ground state (23 atoms, 30 k-points, further k-points of its own for the field's response): 84 s on 16 vCPUs (AMD EPYC).", "r²SCAN DFPT Raman tensors and χ⁽²⁾ with their ground state (23 atoms, 18 k-points, 48-point k-mesh for the density and further k-points of its own for the field's response): 2.9 min on 16 vCPUs (AMD EPYC).", "Together these used 68 vCPU-minutes."]}}